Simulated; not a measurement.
{"property": "capture of carriers at a defect's level", "host": "silicon", "formula": "Si", "space_group": "Fd-3m", "defect": "C on a site of Si next to Sb on a site of Si", "symbol": "C_Si–Sb_Si", "level": "(0/-1)", "series": ["Capture at the levels of C_Si–Sb_Si in silicon", "Capture at the (0/-1) level of C_Si in silicon, alone and with a neighbouring defect", "Capture at the (0/-1) level of Sb_Si in silicon, alone and with a neighbouring defect"], "method": "Every value is calculated by DFT, and not measured, in our plane-wave PAW DFT code. Each is under its method's name: the screened hybrid HSE06; DD-r²SCAN, which is r²SCAN with a share of 1/ε∞ = 0.089 of unscreened exact exchange; the middle-range hybrid HISS; or plain r²SCAN, whose gap is too narrow. The cell has 216 sites, on r²SCAN's lattice, with a shifted 2×2×2 k-mesh and smooth cutoffs centred on 390 eV (HSE06, DD-r²SCAN, HISS and r²SCAN). Each charge's start came from a search of many sites, shapes and spins in r²SCAN and HSE06, on an earlier build. HSE06 relaxed those starts. To find two states that a downhill path joins, one charge's structure is then given the other charge and relaxed. Each method relaxed both states at those spins, and followed each along the line through the minima, with closed shells kept unpolarised. Lower electronic states were searched for at both minima's structures, and not at the other points. The points take a looser SCF tolerance than the default, which moved a test's energy by under 0.2 meV. Where the carrier leaves its orbital on the defect, the difference of the two curves is extended as a straight line. Levels have Kumagai and Oba's correction (Phys. Rev. B 89, 195205), and count from that method's own band edges. Cross-sections follow Alkauskas, Yan and Van de Walle (Phys. Rev. B 90, 075202), on each method's anharmonic curves. All take HSE06's electron–phonon coupling with the bands within 26 meV of the edge, uncorrected for the cell's charge, and a point charge's Sommerfeld factor at HSE06's harmonic mean mass. That analysis is by our own code. There is no spin–orbit coupling, dispersion term, vibrational entropy or narrowing of the gap by vibrations.", "lab_check": {"result": "This kind missed most of the marks that were set before it was compared with measurements. Only its levels passed. The figures are HSE06's, mostly for Si, Ge and GaN, and no gate oxide or silicon nitride was checked.", "levels": "Passed in HSE06 and DD-r²SCAN, and missed in the other two. 55 of 57 were found, and missed by 0.13 eV on average (10% of the gap), and by up to 0.67. DD-r²SCAN's missed by 0.13, HISS's by 0.18 and r²SCAN's by 0.28. Differences within a host missed by 0.14 eV, which is 90% of their mean size, though those over 0.2 eV had the right sign in 93% of pairs. The only three in oxides (Ga₂O₃ and ZnO) were all about 0.4 eV too shallow (34 to 71% of their depth). HSE06's gaps of GaN and AlN are 8% too narrow, and the other hybrids' 5 to 16% too wide. Oxides' gaps may be further off.", "relaxation_energies": "Missed. 20 were too large by 0.17 eV on average (53% of the measured mean), as an offset and not a factor, and the other hybrids' were larger still. In GaN about 0.07 eV of that comes from how the measured ones are defined. Changes within a host were good to 28%, and those over 0.1 eV had the right sign in 96% of pairs. Ten phonon energies were 37% too low, largely as they leave out the ions beyond the cell.", "light": "Missed. All 16 energies were too low, by 0.45 eV on average (17%; DD-r²SCAN's missed by 12% and HISS's by 11%) and by up to 1.3 in ZnO, though changes over 0.2 eV within a host all had the right sign. Ten widths in GaN were within 11% on average, but their order was unreliable.", "cross_sections": "Missed badly. 30 of 44 got a value. The 16 that release under three times their relaxation energy were off by a median factor of 10, and by up to 10⁵. The other 14 were off by a median factor of about 6,000, and by up to 10¹⁰ or more, nearly all too low, as were all 7 at attractive centres.", "barriers": "Missed. The cross-sections' own had a value for only 11, which missed by 0.02 eV on average, or as much as their size. Of the 16 classical barriers on the curves, 8 were under 0.1 eV, and the rest were 0.12 to 2.3 eV. So a high barrier or a small cross-section here doesn't show that the real capture is slow."}, "known_error": "A random sample, of 69 levels of 25 defects, was repeated in HSE06 in a cell about twice as large, at one k-point. In gaps over 2 eV the levels moved by 0.3% of the gap on average, the relaxation energies by 1.5% of their mean and the barriers by 5% of theirs. In narrower gaps those were 1.3%, 7% and 27%, the last mostly in a few cases. Cross-sections typically moved under twofold, but at worst by over 10⁵ (in Ge). By the later, fuller set of those repeats, about one in nine distances between the minima, and one in seven Huang–Rhys factors, moved by 10% or more. Searching 26 crossings in all coordinates changed their barriers by about 20% of their mean, and lowered 5 by over 0.1 eV. In a small cell, VASP's HSE06 repeated 172 sums of the two relaxation energies to 0.3% of their mean in the wider gaps, and to 0.5% in the narrower. In one more it ended in another electronic state, and was 55% higher. A barrier that rests on an extended curve is rough. Searching 61 defects again, with three times the random moves, found a lower state at 7 of their 183 stable charges (4%).", "definitions": "Q is the mass-weighted distance along the straight line from the higher charge's minimum (x = 0) to the lower's (x = 1). A charge's relaxation energy is its energy at the other's structure above its own minimum. Its phonon energy is from the cell's curvature along Q about that minimum, and its Huang–Rhys factor counts the phonons in its relaxation. A barrier on the curves is the least classical energy at which the two states meet, with the carrier at its band's edge. Tunnelling or a crossing off the line can make a real activation energy far lower, and a repulsive centre's field adds to it. Marcus's is (released − λ)²/4λ, for the mean relaxation energy λ, where the two are within twofold. A capture is inverted if it releases more than the final charge's relaxation energy. Light's energies are vertical ones, between the level and that band's edge. They're given where they lie in the gap and both charges keep the carrier on the defect, and don't show that it glows. A width is at half height, for a Gaussian. It takes one vibration along the line for all those in the cell, and so is narrower than they would give wherever soft and stiff ones both take part. A cross-section is for direct capture by many phonons alone, into one final structure, and is the coefficient over √(3kT/m), with the density-of-states mass. It leaves out capture through excited or hydrogen-like states, other vibrations, Auger capture and light, so a real one can be far larger. The carrier is taken to be in its band, though many oxides trap holes by themselves. A host's atom between the sites, with an empty site beside it, has sometimes just swung aside by about 1 Å, with its bonds whole. A small v is a vacancy.", "notes_with_values_in_HSE06_unless_they_name_another_method": ["Some of these results are doubtful; see the notes after them."], "band_gap_eV": {"HSE06": 1.14, "DD-r²SCAN": 1.15, "HISS": 1.42, "r²SCAN": 0.77}, "level_above_valence_band_eV": {"HSE06": 1.12, "DD-r²SCAN": 1.09, "HISS": 1.38, "r²SCAN": 0.84}, "distance_between_the_minima_u½Å": {"HSE06": 1.62, "DD-r²SCAN": 1.48, "HISS": 1.43, "r²SCAN": 1.47}, "longest_move_of_an_atom_Å": {"HSE06": 0.31, "DD-r²SCAN": 0.27, "HISS": 0.24, "r²SCAN": 0.28}, "states": [{"charge": 0, "net_spin_μB": 1, "structure_in_HSE06": "One C lies 0.49 Å from a 4-fold site of Si, with 3 Si at 1.93 Å. One Sb lies on a 4-fold site of Si, with 3 Si at 2.57 Å and 1 C at 2.63 Å. Those two atoms are 2.63 Å apart.", "relaxation_energy_eV": {"HSE06": 0.21, "DD-r²SCAN": 0.19, "HISS": 0.21, "r²SCAN": 0.16}, "phonon_energy_meV": {"HSE06": 24, "DD-r²SCAN": 26, "HISS": 29, "r²SCAN": 23}, "Huang_Rhys_factor": {"HSE06": 8.5, "DD-r²SCAN": 7.2, "HISS": 7.3, "r²SCAN": 6.8}}, {"charge": -1, "net_spin_μB": 0, "structure_in_HSE06": "One C lies 0.79 Å from a 4-fold site of Si, with 3 Si at 1.87 Å. One Sb lies on a 4-fold site of Si, with 3 Si at 2.55 Å and 1 C at 2.98 Å. Those two atoms are 2.98 Å apart.", "relaxation_is_a_rough_one_from_an_extended_curve_in": "r²SCAN", "relaxation_energy_eV": {"HSE06": 0.18, "DD-r²SCAN": 0.16, "HISS": 0.19, "r²SCAN": 0.12}, "phonon_energy_meV": {"HSE06": 27, "DD-r²SCAN": 27, "HISS": 30, "r²SCAN": 24}, "Huang_Rhys_factor": {"HSE06": 6.6, "DD-r²SCAN": 5.7, "HISS": 6.3, "r²SCAN": 4.8}}], "electron_capture": {"reaction": "C_Si–Sb_Si(0) + e⁻ → C_Si–Sb_Si(-1)", "centre": "neutral", "energy_released_eV": {"HSE06": 0.02, "DD-r²SCAN": 0.06, "HISS": 0.04, "r²SCAN": -0.07}, "barrier_on_the_curves_eV": {"HSE06": 0.04, "DD-r²SCAN": 0.02, "HISS": 0.03, "r²SCAN": 0.08}, "Marcus's_barrier_eV": {"HSE06": 0.04, "DD-r²SCAN": 0.02, "HISS": 0.03, "r²SCAN": 0.08}, "absorbed_light_that_frees_the_carrier_eV": {"HSE06": 0.23, "DD-r²SCAN": 0.24, "HISS": 0.25, "r²SCAN": 0.09}, "direct_multiphonon_cross_section_at_300_K_cm²": {"HSE06": 4.1e-15, "DD-r²SCAN": 1.1e-14, "HISS": 4.4e-15}, "its_range_among_the_hybrids_in_decades": 0.4, "in_HSE06": {"coupling_eV_per_u½Å": 0.05, "coupling_taken_at": "C_Si–Sb_Si(-1)", "Sommerfeld_factor_at_300_K": 1.0, "coefficient_at_300_K_cm³_per_s": 8.6e-08, "cross_section_cm²": {"150 K": 2.8e-15, "450 K": 4.2e-15}, "its_activation_energy_near_300_K_eV": 0.01}}, "hole_capture": {"reaction": "C_Si–Sb_Si(-1) + h⁺ → C_Si–Sb_Si(0)", "centre": "attractive", "energy_released_eV": {"HSE06": 1.12, "DD-r²SCAN": 1.09, "HISS": 1.38, "r²SCAN": 0.84}, "barrier_rests_on_an_extended_curve_in": "HSE06, DD-r²SCAN, HISS and r²SCAN", "barrier_on_the_curves_eV": {"HSE06": 1.47, "DD-r²SCAN": 1.53, "HISS": 2.43, "r²SCAN": 0.98}, "Marcus's_barrier_eV": {"HSE06": 1.12, "DD-r²SCAN": 1.24, "HISS": 1.76, "r²SCAN": 0.89}, "emitted_light_eV": {"HSE06": 0.91, "DD-r²SCAN": 0.9, "HISS": 1.17, "r²SCAN": 0.68}, "its_width_at_0_K_eV": {"HSE06": 0.17, "DD-r²SCAN": 0.17, "HISS": 0.19, "r²SCAN": 0.15}, "doubts_on_the_cross_section": "In HSE06 the capture releases over three times its relaxation energy, where one vibration gives far too little, and other routes usually take over. An attractive centre often captures much faster through its hydrogen-like states.", "direct_multiphonon_cross_section_at_300_K_cm²": {"HSE06": "under 1e-24", "DD-r²SCAN": "under 1e-24", "HISS": "under 1e-24", "r²SCAN": 9.3e-22}, "in_HSE06": {"coupling_eV_per_u½Å": 0.046, "coupling_taken_at": "C_Si–Sb_Si(-1)", "Sommerfeld_factor_at_300_K": 6.9}}, "agreement_between_methods": {"the_level_lies": {"in the gap's upper half": "HSE06, DD-r²SCAN and HISS", "outside the gap": "r²SCAN"}, "the_lower_barrier_on_the_curves_is": {"the electron's": "HSE06, DD-r²SCAN, HISS and r²SCAN"}, "the_electron's_capture_is": {"not inverted": "HSE06, DD-r²SCAN, HISS and r²SCAN"}, "the_hole's_capture_is": {"inverted": "HSE06, DD-r²SCAN, HISS and r²SCAN"}, "range_of_λ_among_the_hybrids_as_percent_of_its_mean": 15}, "atoms_in_HSE06": {"orbital_that_takes_the_carrier": "By Löwdin's projections at x = 0.5 and one k-point, which can make like atoms differ, it has 35% on C1 (mostly p) and 16% on Sb1 (mostly p), and 7% on the half of the atoms that is furthest from the defect.", "bonds_and_near_distances_that_change_most_Å_from_0_to_-1": ["C1–Sb1 2.63 → 2.98", "Si3–C1 1.927 → 1.867", "Si2–C1 1.927 → 1.867", "Si1–C1 1.927 → 1.867", "Si9–Si3 2.359 → 2.336", "Si7–Si2 2.359 → 2.336", "Si8–Si1 2.360 → 2.336"], "columns": "atom | place at x = 0, in Å from the defect's middle | move to x = 1, in Å | moments at x = 0 and 1, in μB", "nearest_atoms": ["C1 | 0.76 -0.76 0.76 | 0.18 -0.18 0.18 | 0.30 0.00", "Sb1 | -0.76 0.76 -0.76 | -0.03 0.03 -0.03 | 0.16 0.00", "Si1 | 1.73 0.60 1.73 | 0.02 -0.06 0.02 | 0.03 0.00", "Si2 | -0.60 -1.73 1.73 | 0.06 -0.02 0.02 | 0.03 0.00", "Si3 | 1.73 -1.73 -0.60 | 0.02 -0.02 0.06 | 0.03 0.00", "Si4 | 0.53 2.33 -2.33 | -0.04 0.02 -0.02 | 0.04 0.00", "Si5 | -2.33 2.33 0.53 | -0.02 0.02 -0.04 | 0.04 0.00", "Si6 | -2.33 -0.53 -2.33 | -0.02 0.04 -0.02 | 0.04 0.00", "Si7 | 0.51 -3.20 3.20 | 0.00 -0.02 0.02 | 0.01 0.00", "Si8 | 3.20 -0.51 3.20 | 0.02 0.00 0.02 | 0.01 0.00", "Si9 | 3.20 -3.20 0.51 | 0.02 -0.02 0.00 | 0.01 0.00"]}, "curves_in_HSE06": {"columns": "x | Q in u½Å | the cell's energy in eV above its own minimum, of C_Si–Sb_Si(0) | of C_Si–Sb_Si(-1). Brackets mark a point that the curve leaves out, as one charge's electrons are changing their state there or before it, and a dash one that wasn't obtained.", "points": ["-2.47 | -4.01 | 2.673 | –", "-2.18 | -3.54 | 1.544 | –", "-1.82 | -2.95 | 0.729 | –", "-0.84 | -1.36 | 0.103 | (0.371)", "0.00 | 0.00 | 0.000 | 0.176", "0.25 | 0.41 | 0.012 | 0.108", "0.50 | 0.81 | 0.050 | 0.051", "0.75 | 1.22 | 0.115 | 0.014", "1.00 | 1.62 | 0.207 | 0.000", "1.82 | 2.95 | 0.691 | 0.155", "2.60 | 4.22 | 1.412 | 0.599", "3.45 | 5.60 | (2.478) | 1.401", "4.32 | 7.03 | – | 2.613"]}, "host_crystal": {"primitive_cell_Å": ["0.0000 2.7221 -2.7221", "-2.7221 -2.7221 0.0000", "0.0000 2.7221 2.7221"], "supercell_matrix": [[-3, -6, -3], [-3, 0, 3], [-3, 0, -3]], "nearest_image_Å": 16.3, "means_over_directions_in_HSE06": {"optical_permittivity": 11.22, "static_permittivity": 11.2}, "masses_of_one_band_and_valley_in_HSE06": {"electron": {"density_of_states": 0.32, "harmonic_mean": 0.26}, "hole": {"density_of_states": 0.57, "harmonic_mean": 0.22}}}, "notes_on_the_results": {"notes_with_values_in_HSE06_unless_they_name_another_method": ["In r²SCAN the level lies outside the gap, so one of the two charges would give up its carrier to a band."]}, "run_times": ["HSE06 relaxation and search for lower electronic states in our DFT code, 3 runs (216 atoms): 38 to 45 s each on one H100.", "HSE06 in our DFT code: both charges' relaxations, the points of both curves, and the searches for lower electronic states (216 atoms): 448 s on one H100.", "HSE06 relaxation of the perfect supercell, and band edges in the primitive cell, in our DFT code (216 atoms): 16 s on one H200.", "HSE06 electron–phonon couplings with the band edges in our DFT code (216 atoms): 133 s on one H100.", "DD-r²SCAN in our DFT code: both charges' relaxations, the points of both curves, and the searches for lower electronic states (216 atoms): 566 s on one H100.", "DD-r²SCAN relaxation of the perfect supercell, and band edges in the primitive cell, in our DFT code (216 atoms): 20 s on one H200.", "HISS in our DFT code: both charges' relaxations, the points of both curves, and the searches for lower electronic states (216 atoms): 467 s on one H100.", "HISS relaxation of the perfect supercell, and band edges in the primitive cell, in our DFT code (216 atoms): 29 s on one H200.", "r²SCAN in our DFT code: both charges' relaxations, the points of both curves, and the searches for lower electronic states (216 atoms): 3,167 s on 32 vCPUs (AMD EPYC 9755).", "r²SCAN relaxation of the perfect supercell, and band edges in the primitive cell, in our DFT code (216 atoms): 44 s on 32 vCPUs (AMD EPYC)."]}